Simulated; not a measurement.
{"formula": "Cs2WI2Cl4", "space_group": "I4/mmm", "property": "refractive index and optical absorption", "method": {"name": "r²SCAN+U+rVV10 by independent particles, moved to HSE06's gap, without excitons, local fields, phonons or spin–orbit coupling", "program": "dft", "known_error": "We have no test on magnets, and in our tests on 54 other crystals with direct gaps over 1.2 eV, it missed the refractive index measured below the gap by 3% on average."}, "notes": ["In a magnet one shift for all transitions is crude, and those within an ion's own shell, which colour many such crystals, are missing. If p, d or f levels of W and I form a band edge, spin–orbit coupling mixes them, which can brighten a weak or forbidden transition, though not one that parity forbids.", "Spin–orbit coupling, which is left out, may change the gap and this spectrum.", "The onsets share the error of HSE06's gap. In our one test on a magnet of a 4d or 5d metal HSE06's gap was about 2 eV wider than the measured one, and in 44 magnetic insulators of 3d metals it missed by 0.7 eV on average.", "The remaining notes are on the crystal's structure and ground state.", "The magnetic orders were compared without spin–orbit coupling, which is strong on W, and can change which is lowest.", "r²SCAN+U+rVV10 can choose the wrong magnetic order, or give one to a crystal that really has none."], "caution": "Some of these results are doubtful; see the notes after them.", "structure": {"cell": {"a": 7.743, "c": 10.287}, "sites": [["Cs", "4d", 0, 0.5, 0.25], ["W", "2a", 0, 0, 0], ["I", "4e", 0, 0, 0.2725], ["Cl", "8h", 0.218, 0.218, 0]], "relaxed_in": "r²SCAN+U+rVV10 (U = 3 eV on W)", "starting_structure": "a calculated one from the Alexandria database"}, "values": {"refractive_index_at_long_wavelengths": 1.99, "electronic_permittivity": 3.95, "refractive_index_at_589_nm": 2.09, "refractive_index_at_589_nm_by_polarisation": {"across c": 2.05, "along c": 2.17}, "birefringence_at_long_wavelengths": 0.1, "birefringence_at_589_nm": 0.128, "abbe_number": null, "onset_of_direct_absorption_at_1_per_μm_eV": 3.31, "onset_above_band_gap_eV": 1.92, "onset_of_direct_absorption_at_10_per_μm_eV": 3.45, "direct_absorption_at_589_nm_per_μm": 0.2, "efficiency_of_an_ideal_solar_cell_0.5_μm_thick_by_direct_absorption_percent": 3.7}, "ground_state": {"method": "r²SCAN+U+rVV10", "program": "dft", "energy_above_hull_meV_per_atom": 11, "magnetic_order": "antiferromagnetic"}, "notes_on_the_results": {"notes": ["Every transition is moved down by 0.10 eV, which makes the least direct gap 1.40 eV, as in HSE06. That is also its band gap, to within 0.02 eV.", "The transition across r²SCAN+U+rVV10's least direct gap is forbidden or nearly so: its Kane energy 2|p|²/m is under 0.01 eV. The first transition at that point whose mean Kane energy is 1 eV or more lies 2.14 eV higher.", "Direct absorption that is under 1 per μm, but can still matter in a thick piece, begins at the least direct gap of 1.40 eV.", "The polarisations' onsets lie close together: their spread, from where one reaches 1 per μm to where all do, is 0.01 eV.", "Up to 8 eV, the mean ε₂, smoothed by 0.1 eV, has peaks of 3.4 at 3.9 eV, 3.7 at 4.5 eV, 1.9 at 5.5 eV and 4.7 at 7.6 eV.", "Light of 589 nm lies above the direct gap, so the index there is the real part of a complex one, which we haven't tested and which can change fast with the wavelength. The mean index rises by 0.0845 from 656 to 486 nm, for an Abbe number of 12.9, which doesn't count, since the crystal absorbs at or near those wavelengths.", "Sunlight (AM1.5G) offers 33.1 mA/cm² above the band gap of 1.39 eV, of which a film 500 nm thick on a mirror, with no reflection at its front, absorbs 3.8. With only the radiative loss of a perfect absorber with that gap, a film's efficiency would be 3.7%.", "The remaining notes are on the crystal's structure and ground state.", "The gap in r²SCAN+U+rVV10 may be too narrow, but a U on Mo or W can also open a gap in a crystal that is really a metal."]}, "run_times": {"this_property": ["HSE06 single point with band energies (18 atoms, 18 k-points, bands at 4 k-points, spin-polarised): 1.7 min on 16 vCPUs (Intel Xeon).", "HSE06 single point with band energies (18 atoms, 18 k-points, bands at 4 k-points, spin-polarised): 34 s on 32 vCPUs (Intel Xeon).", "PBEsol+U single point, 2 runs (18 atoms, 4 k-points, spin-polarised): 11 to 13 s each on 4 vCPUs (Intel Xeon).", "PBEsol+U search for the lowest filling of the orbitals (18 atoms, 4 k-points, spin-polarised, light settings): 57 s on 4 vCPUs (Intel Xeon).", "r²SCAN+U+rVV10 single point with independent-particle optics (18 atoms, 64 k-points, 210 bands, k·p interpolation between the k-points, spin-polarised): 73 s on 16 vCPUs (Intel Xeon).", "r²SCAN+U+rVV10 single point with independent-particle optics (18 atoms, 64 k-points, 1 k-point for the optics, 40 empty bands, spin-polarised): 22 s on 16 vCPUs (AMD EPYC).", "Together these used 76 vCPU-minutes."]}}